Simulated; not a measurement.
{"formula": "BaY2S3", "space_group": "P-3m1", "property": "band gap", "method": {"name": "HSE06, without phonons or spin–orbit coupling", "program": "dft", "known_error": "In our tests HSE06 closed several narrow gaps, of up to 0.3 eV, and an optical one of 0.75 eV. A zero can also be false where the real crystal has a lower symmetry."}, "notes": ["The calculation keeps the crystal's symmetry, so it could miss a gap that needs orbitals or charges to order, or atoms to pair."], "values": {"band_gap_eV": 0.0}, "structure": {"cell": {"a": 4.032, "c": 10.316}, "sites": [["Ba", "1a", 0, 0, 0], ["Y", "2d", "1/3", "2/3", 0.35], ["S", "1b", 0, 0, 0.5], ["S", "2d", "1/3", "2/3", 0.7978]], "relaxed_in": "r²SCAN", "starting_structure": "a calculated one from the Open Quantum Materials Database"}, "ground_state": {"method": "r²SCAN", "program": "dft", "energy_above_hull_meV_per_atom": 19, "band_gap_eV": 0.0, "magnetic_order": "none"}, "run_times": {"this_property": ["HSE06 single point with band energies (6 atoms, 144 k-points, bands at 7 k-points): 16 s on 16 vCPUs (AMD EPYC)."]}}